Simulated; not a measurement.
{"formula": "K3MnCrO8", "space_group": "R3m", "property": "spin–orbit splittings at the band edges", "method": {"name": "r²SCAN with spin–orbit coupling", "program": "dft", "known_error": "In our tests on 11 semiconductors with no atom heavier than tellurium, r²SCAN's split-off energies were typically 5% under the measured ones (in Carrier and Wei, arXiv:cond-mat/0403409), while its gaps are usually too narrow, and its spin splittings have had only one test against measurement (Sakano et al., arXiv:1205.3005)."}, "notes": ["The bands, and so the gap, were made self-consistent with spin–orbit coupling, with no atom moved.", "Coordinates of k are in the reciprocal axes of the conventional cell."], "values": {"r²SCAN_gap_without_the_coupling_eV": 1.07, "r²SCAN_gap_with_the_coupling_eV": 1.07, "valence_top_at": "Γ", "conduction_bottom_at": "near k = (0.42, 0, 0.92)", "valence_spin_splitting_meV": 0, "valence_spin_splitting_coefficient_α_eV_Å": "under 0.05", "conduction_spin_splitting_meV": 2, "conduction_spin_splitting_coefficient_α_eV_Å": "under 0.05"}, "structure": {"cell": {"a": 5.755, "c": 21.16}, "sites": [["K", "3a", 0, 0, 0], ["K", "3a", 0, 0, 0.1935], ["K", "3a", 0, 0, 0.4054], ["Mn", "3a", 0, 0, 0.6066], ["Cr", "3a", 0, 0, 0.7921], ["O", "3a", 0, 0, 0.5316], ["O", "3a", 0, 0, 0.8696], ["O", "9b", 0.1547, 0.8453, 0.7653], ["O", "9b", 0.1821, 0.8179, 0.2984]], "relaxed_in": "r²SCAN", "starting_structure": "a calculated one from the Materials Project"}, "ground_state": {"method": "r²SCAN", "program": "dft", "energy_above_hull_meV_per_atom": 8, "magnetic_order": "none"}, "notes_on_the_results": {"notes": ["Without the coupling, the valence edge at Γ has three levels within 165 meV. With it, the second pair of levels there lies 159 meV lower than the first, and the third 172 meV lower. The closest fit to one threefold level has a split-off energy of 19 meV. That doesn't count as a value, since unrelated levels can fit so small an energy by chance.", "Without the coupling, the conduction edge isn't a threefold level that lies clear of the other bands, so it gets no split-off energy.", "Spins at the valence edge: the band's two branches lie within 1 meV of each other. Near Γ they have no splitting that is linear in k, or one with a coefficient under 0.05 eV Å. The fit gives about 0.007, which is too small to be resolved here.", "Spins at the conduction edge: the band's two branches lie 2.3 meV apart. The edge lies 0.162 Å⁻¹ from the zone-boundary point k = (0.5, 0, 0.5), where time reversal makes them meet, and 1.4 meV lower than the band there. Near that point they have no splitting that is linear in k, or one with a coefficient under 0.05 eV Å. The fit gives about 0.019, which is too small to be resolved here.", "The remaining notes are on the crystal's structure and ground state.", "At its size, the gap in r²SCAN is typically 20 to 40% too narrow, by our tests, and can be under half the real one."]}, "run_times": {"this_property": ["r²SCAN+SOC single point with band energies (13 atoms, 4×4×4 k-mesh, with a search for the band edges over many further k-points): 23 s on 16 vCPUs (AMD EPYC)."]}}